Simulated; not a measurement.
{"formula": "VFeNiGa", "space_group": "I-4m2", "property": "relaxed structure and formation energy", "method": {"name": "r²SCAN", "program": "dft", "known_error": "On magnetic metals in our tests, it missed measured formation enthalpies by 0.08 eV per atom and volumes by 2% on average. Its competing phases and elements may have used any of our builds. Put on one zero, their energies agreed within 0.13 meV per atom in nine of ten, but about one magnetic run in fifty ended in another state."}, "notes": ["A learned potential took the relaxation's first steps, and DFT finished it. No distortion of lower symmetry was looked for, except any that an order of spins or orbitals brings, so the crystal may be unstable against one.", "The hull is built from a list of measured and predicted phases of these elements, in the same method. Most of those were relaxed by a learned potential and then loosely by DFT, which in a few left the potential's cell as it was.", "In our tests the cohesive energies of 22 transition metals missed by 0.4 eV per atom on average, and a compound carries its elements' errors in proportion.", "The states at the Fermi level are averaged over about 0.1 eV.", "Our list of phases has no other structure of this formula, so none was compared.", "r²SCAN puts the magnetic metals Cr, Fe and Co too low in energy beside many of their compounds, so one that has been made can seem unstable, most of all where that element is among its competing phases. In our tests, the formation energies of CoSb, Co₂P, Zr₂Co, HfCo₂, FeGe, FeSi and Cr₃Si lay about 0.1 to 0.2 eV per atom above measured ones, but those of Pt's alloys with Cr or Fe (CrPt₃, FePt, FePt₃ and Fe₃Pt) lay about as far below.", "r²SCAN can give a metal moments that are too large, or that the real one lacks, and can choose the wrong order."], "caution": "Some of these results are doubtful; see the notes after them.", "structure": {"cell": {"a": 4.062, "c": 5.824}, "sites": [["V", "2a", 0, 0, 0], ["Fe", "2c", 0, 0.5, 0.25], ["Ni", "2d", 0, 0.5, 0.75], ["Ga", "2b", 0, 0, 0.5]], "relaxed_in": "r²SCAN", "before_relaxation": {"source": "a calculated one from the Alexandria database", "space_group": "I-4m2", "cell": {"a": 3.77, "c": 6.735}, "sites": [["V", "2a", 0, 0, 0], ["Fe", "2c", 0, 0.5, 0.25], ["Ni", "2d", 0, 0.5, 0.75], ["Ga", "2b", 0, 0, 0.5]]}}, "values": {"formation_energy_eV_per_atom": -0.241, "energy_above_hull_meV_per_atom": 38, "cohesive_energy_eV_per_atom": 4.45, "band_gap_eV": 0.0, "states_at_fermi_level_per_eV_per_atom": 0.64, "unenhanced_sommerfeld_coefficient_mJ_per_K2_per_mol_of_atoms": 1.51, "density_g_per_cm3": 8.13, "volume_Å3_per_atom": 12.01, "magnetic_order": "antiferromagnetic", "kind_of_order_is_decided_in_this_method": true, "net_moment_μB_per_formula_unit": 0.0, "dimensions_of_bonding": 3, "is_polar": false, "nearest_neighbours_Å": {"Fe–Ga": 2.5, "V–Fe": 2.5, "V–Ni": 2.5}, "neighbours": {"V": "4 Fe at 2.50 Å, 4 Ni at 2.50 Å and 6 Ga (4 at 2.87 and 2 at 2.91 Å)", "Fe": "4 V at 2.50 Å, 4 Ga at 2.50 Å and 6 Ni (4 at 2.87 and 2 at 2.91 Å)", "Ni": "4 V at 2.50 Å, 4 Ga at 2.50 Å and 6 Fe (4 at 2.87 and 2 at 2.91 Å)", "Ga": "4 Fe at 2.50 Å, 4 Ni at 2.50 Å and 6 V (4 at 2.87 and 2 at 2.91 Å)"}, "lowest_mixture_of_other_formulas": [{"formula": "VNiGa", "space_group": "P6_3/mmc", "share_of_atoms": 0.5, "formation_energy_eV_per_atom": -0.346, "structure_is_from": "Alexandria"}, {"formula": "VFe3", "space_group": "Immm", "share_of_atoms": 0.333, "formation_energy_eV_per_atom": -0.115, "structure_is_from": "our own calculations"}, {"formula": "NiGa", "space_group": "P6/mmm", "share_of_atoms": 0.167, "formation_energy_eV_per_atom": -0.402, "structure_is_by_analogy": true}], "energy_above_that_mixture_meV_per_atom": 38}, "notes_on_the_results": {"notes": ["The crystal's relaxation moved far from the starting structure.", "The crystal's structure is within 0.1 Å of space group F-43m.", "The formation energy is relative to bcc V, ferromagnetic bcc Fe, ferromagnetic fcc Ni and α-Ga.", "The NiGa in the mixture lies 41 meV per atom below a measured form, which is in space group Pm-3m (COD 1523760)."]}, "run_times": {"relaxation_and_ground_state": ["The learned potential PET-OMat, first guess at the structure, which DFT may not use (4 atoms): 9 s on 4 vCPUs (AMD EPYC).", "r²SCAN single point, 4 runs (4 atoms, spin-polarised): from 14 s (200 k-points) to 81 s (600 k-points, light settings) on 4 vCPUs (AMD EPYC), summing to 2.5 min.", "r²SCAN relaxation, 4 runs (4 atoms, spin-polarised): from 21 s (9×9×9 k-mesh, 5 steps) to 53 s (800 k-points, 11 steps) on 4 vCPUs (AMD EPYC), summing to 2.2 min.", "r²SCAN relaxation, 6 runs (spin-polarised): from 9 s (8 atoms, 392 k-points, 5 steps) to 83 s (8 atoms, 2,048 k-points, 5 steps) on 16 vCPUs, summing to 2.8 min.", "r²SCAN single point, 16 runs: from 6 s (4 atoms, 9×9×9 k-mesh, light settings) to 28 s (8 atoms, 300 k-points, spin-polarised, light settings) on 4 vCPUs (AMD EPYC), summing to 3.5 min.", "r²SCAN single point, 4 runs (spin-polarised): from 11 s (8 atoms, 432 k-points, light settings) to 31 s (8 atoms, 2,048 k-points) on 16 vCPUs, summing to 71 s.", "r²SCAN single point with band energies (8 atoms, 2,048 k-points, bands at 205 k-points, spin-polarised): 32 s on 16 vCPUs (AMD EPYC).", "Together these used 1.8 vCPU-hours."]}}